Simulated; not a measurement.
{"property": "structure and energy of a dislocation's core", "host": "Nb", "host_structure": "bcc", "dislocation": "1/2⟨111⟩ screw dislocation", "burgers_vector": "1/2⟨111⟩, 2.83 Å long", "line": "⟨111⟩", "series": "The 1/2⟨111⟩ screw dislocation by host and by form, and the dislocations of Nb.", "cell": "A periodic cell of 231 atoms, 2.8 Å long along the line, has two straight dislocations of opposite sign. Each lies 24 Å from the nearest other, and the cell was strained to cancel its mean normal stresses across the line, which leaves shear stresses of up to 0.1 GPa.", "method": "Plane-wave PAW DFT, at 0 K, with no vibrations or spin–orbit coupling. Every run has a cutoff of 330 eV (the middle of its fade, and below the program's default for many elements) and Gaussian smearing of 0.25 eV. PBEsol relaxed the structures, at its own lattice. The values in r²SCAN and RPBE are single points on those, scaled to each one's own volume. Each supercell's energy follows the DFT code's search for lower electronic states, magnetic ones included. Forces are under 0.005 eV/Å on a 1×1×6 k-mesh that is shifted by a quarter step. The final energies are on nine shifted meshes, of 1×1×14 in PBEsol, r²SCAN and RPBE. Their mean stands for one with 3×3 points across the line, and twice as many along it as each has.", "search": "Classical potentials, fitted to other crystals of this sort or to this one, relaxed 120 starts from elasticity. DFT relaxed 2 of their lowest results. Only neutral cells of this period were tried.", "definition": "Energies are for each Å of one dislocation, as the mean of the two. The excess is over the same atoms in the perfect crystal, and depends on this cell. The core's energy is that less the array's anisotropic elastic energy, such that a lone dipole of width d along x has 2 E_core + 2 K ln(d/b). So it depends on the choice of b as the core's radius. The excess volume is the cell's over the crystal's for the same atoms, at the crystal's length along the line. It includes the change that would cancel the final meshes' mean normal stresses across the line, by linear elasticity.", "known_errors": "Three cores were compared with electron micrographs, within a check that failed on semiconductors. r²SCAN makes Al's Lomer core compact, as seen. In PBEsol, Ti's prismatic edge is 7% too narrow, and the partials of Al's 60° dislocation are 24% too far apart (18–36% by other fits, with 30% allowed). Energies, bond lengths and all other cores, including every bcc one, are unchecked. In 24 cores of bcc metals, a cell with about a third fewer atoms changed the core's energy by 0.02 eV/Å (4%) on average. Those tests of size had coarser k-meshes. The structure and its widths are from the relaxation's coarse mesh. In 58 tests of r²SCAN, PBEsol and RPBE on small cells, these settings gave forces within 0.5% of those at 600 eV with the default cores.", "excess_energy_eV_per_ang": {"PBEsol": 0.411, "r²SCAN": 0.361, "RPBE": 0.387}, "agreement": "They span 0.050 eV/Å, or 13% of their mean size.", "in_PBEsol": {"core_energy_eV_per_ang": 0.189, "elastic_energy_eV_per_ang": 0.223, "prefactor_K_eV_per_ang": 0.141, "excess_volume_ang3_per_ang": 1.6, "crystal": {"lattice_ang": {"a": 3.273}, "stiffness_GPa": {"C11": 262, "C12": 141, "C44": 14}}}, "structure_in_PBEsol": {"about": "z is along the line, and y normal to {110}. The atoms nearest to a core are given as element, x, y and z in Å from its middle, and Löwdin charge in e (less the cell's mean).", "cell_ang": [[28.08, -25.5, 1.36], [28.08, 25.5, -1.36], [0.0, 0.0, 2.83]], "one of the two cores": {"atoms_unlike_the_crystal's_by_common_neighbour_analysis_in_2.83_ang_of_line": {"other": 3}, "least_and_greatest_Voronoi_volume_percent_over_the_crystal's": [-0.4, 2.8], "atoms": ["Nb 1.27 -0.56 0.23 0.00", "Nb -1.46 -0.57 1.18 0.00", "Nb -0.10 1.80 2.13 0.00", "Nb -0.10 -2.90 0.70 -0.01", "Nb 2.60 1.80 2.61 -0.01", "Nb -2.79 1.79 1.65 -0.01", "Nb 2.65 -2.87 1.97 0.00", "Nb 3.96 -0.57 1.34 0.00", "Nb -2.84 -2.87 2.27 0.00", "Nb -4.16 -0.57 0.07 0.00", "Nb 1.22 4.15 1.03 0.00", "Nb -1.41 4.15 0.40 0.00", "Nb 1.28 -5.13 2.71 0.00", "Nb -1.48 -5.13 1.52 0.00"]}}, "run_times": ["PBEsol relaxations of a clean dipole's atoms and cell, in the DFT code, 2 runs (231 atoms): 79 to 92 s each on one H200.", "PBEsol single point of a clean dipole, with a search for lower electronic states, in the DFT code, 9 runs (231 atoms): 48 to 54 s each on one H100.", "r²SCAN single point of a clean dipole, with a search for lower electronic states, in the DFT code, 9 runs (231 atoms): 82 to 110 s each on one H100.", "RPBE single point of a clean dipole, with a search for lower electronic states, in the DFT code, 9 runs (231 atoms): 51 to 59 s each on one H100."]}